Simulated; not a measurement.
{"formula": "Ce4HfO10", "space_group": "R-3m", "property": "effective masses", "method": {"name": "r²SCAN without spin–orbit coupling or phonons, as the bare bands' conductivity masses, averaged over each edge's carriers at 300 K", "program": "The DFT code and BoltzTraP2 26.3.1"}, "notes": ["A carrier's mass is the harmonic mean over directions.", "The distance to the next band is the least at one k-point, among the states within 0.1 eV of the edge.", "Values are capped at 50 mₑ. A heavier mass is only rough, and the interpolation's noise can make it far too light.", "Coordinates of k are in the reciprocal axes of the conventional cell.", "The remaining notes are on the crystal's structure and ground state.", "The gap in r²SCAN is typically 20 to 30% too narrow, by our tests."], "caution": "Some of these results are doubtful; see the notes after them.", "structure": {"cell": {"a": 3.801, "c": 46.272}, "sites": [["Ce", "6c", 0, 0, 0.201], ["Ce", "6c", 0, 0, 0.3968], ["Hf", "3a", 0, 0, 0], ["O", "6c", 0, 0, 0.0458], ["O", "6c", 0, 0, 0.1496], ["O", "6c", 0, 0, 0.2527], ["O", "6c", 0, 0, 0.3467], ["O", "6c", 0, 0, 0.4484]], "relaxed_in": "r²SCAN", "starting_structure": "a calculated one from the Alexandria database"}, "values": {"electron_mass_mₑ": 18, "electron_masses_by_direction_mₑ": {"in the ab plane": 12, "along c": "over 50"}, "electron_density_of_states_mass_mₑ": 19, "effective_density_of_conduction_states_at_300_K_per_cm3": 2.1e+21, "conduction_bottom_at": "zone-boundary point k = (0, 0.5, 1)", "distance_to_the_next_conduction_band_eV": 0.01, "hole_mass_mₑ": 2.4, "hole_masses_by_direction_mₑ": {"in the ab plane": 1.6, "along c": "over 50"}, "hole_density_of_states_mass_mₑ": 4.3, "effective_density_of_valence_states_at_300_K_per_cm3": 2.3e+20, "valence_top_at": "near k = (0.33, 0.33, 0)", "distance_to_the_next_valence_band_eV": 0.27}, "ground_state": {"method": "r²SCAN", "program": "dft", "energy_above_hull_meV_per_atom": 38, "magnetic_order": "none"}, "notes_on_the_results": {"notes": ["Electrons, whose edge lies at the zone-boundary point k = (0, 0.5, 1): 12.3 mₑ in the ab plane and 200 along c, with a harmonic mean of 17.9. Their density-of-states mass, with all bands and valleys, is 19.4 mₑ. At the edge's own wavevector, the next band lies 0.08 eV higher. Among the states within 0.1 eV of the edge, that vertical distance falls to about 0.01 eV.", "Holes, whose edge lies at a point near k = (0.33, 0.33, 0): 1.59 mₑ in the ab plane and 11000 along c, with a harmonic mean of 2.38. Their density-of-states mass, with all bands and valleys, is 4.32 mₑ. At the edge's own wavevector, the next band lies 0.43 eV lower. Among the states within 0.1 eV of the edge, that vertical distance falls to about 0.27 eV.", "The conduction band may be cerium's 4f, which r²SCAN misplaces."], "on_the_method": {"known_error": "We have no test on bands as narrow as its electrons', whose masses depend strongly on the functional, and whose real carriers often hop as small polarons."}}, "run_times": {"this_property": ["r²SCAN single point with band energies, 2 runs (15 atoms, 64 k-points): 10 s (bands at 33 k-points) and 12 s (bands at 1 k-point) on 4 vCPUs.", "r²SCAN single point with band energies, 4 runs (15 atoms, 64 k-points): from 10 s to 28 s (both of those: bands at 320 k-points) on 16 vCPUs, summing to 60 s.", "BoltzTraP2, band interpolation and Boltzmann transport (15 atoms, 21 bands, 283 irreducible k-points): 9 s on 4 vCPUs (AMD EPYC).", "Together these used 18 vCPU-minutes."]}}